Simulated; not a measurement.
{"formula": "MgIr4Al3", "space_group": "P4/mmm", "property": "Bader charges", "method": {"name": "r²SCAN, with Bader's analysis of the density", "program": "our DFT code", "known_error": "In our tests on over 100 crystals, our DFT code's and VASP's mean charges of an element differed by 0.01 e in the median, and by about 0.3 e at most, in perchlorates, where our DFT code's match a calculation with all the electrons."}, "notes": ["Sites are numbered by element in the order of the structure's list, and are given only where an element's atoms differ by 0.05 e or more.", "A Bader charge is not an oxidation state: in a salt it's usually smaller, and in an alloy it also counts how the atoms share the space.", "Our own script averages the atoms' charges, and gives any maximum of the density on a bond between two like atoms of a non-metal or metalloid to those atoms.", "Electrons between the atoms, as in an electride, count as an atom's unless the density has a maximum there.", "The values leave out spin–orbit coupling."], "values": {"mean_charges_e": {"Mg": 1.63, "Ir": -2.1, "Al": 2.25}, "charges_of_unlike_sites_e": {"Al1": 2.28, "Al2": 2.2, "Al3": 2.28}, "mean_basin_volumes_Å3": {"Mg": 4.5, "Ir": 22.9, "Al": 4.3}}, "structure": {"cell": {"a": 4.248, "c": 6.034}, "sites": [["Mg", "1a", 0, 0, 0], ["Ir", "4i", 0, 0.5, 0.2563], ["Al", "1b", 0, 0, 0.5], ["Al", "1c", 0.5, 0.5, 0], ["Al", "1d", 0.5, 0.5, 0.5]], "relaxed_in": "r²SCAN", "starting_structure": "a calculated one from the Alexandria database"}, "ground_state": {"method": "r²SCAN", "program": "our DFT code", "energy_above_hull_meV_per_atom": 0, "magnetic_order": "none"}, "run_times": {"this_property": ["Our DFT code, r²SCAN single point with Bader charges (8 atoms, 768 k-points): 16 s on 4 vCPUs (AMD EPYC)."]}}